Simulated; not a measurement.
{"formula": "ErSi2", "space_group": "I4_1/amd", "property": "electric field gradients and quadrupole couplings", "method": {"name": "r²SCAN", "program": "our DFT code", "known_error": "In our tests on 74 crystals, 83 quadrupole couplings of various elements lay typically 10% from the measured ones, and within 25% four times in five, though small ones can be far off."}, "notes": ["The gradients are for atoms at rest. Vzz is the tensor's principal value of largest size.", "In our tests on five metals of lanthanides with 4f in the core, each relaxed in both codes, our DFT code's and VASP's gradients at atoms other than the lanthanide and Pt differed by up to a quarter, and small ones and their asymmetries by more.", "The remaining notes are on the crystal's structure and ground state.", "Er is calculated as trivalent, with its 4f electrons held in the core, so their moment and levels are left out. Its PAW file is pslibrary's, regenerated with an added f projector that was set by agreement with VASP."], "caution": "Some of these results are doubtful; see the notes after them.", "values": {"sites": {"Er": {"Vzz_1e21_V_per_m2": null}, "Si": {"Vzz_1e21_V_per_m2": -2.3, "asymmetry": 0.93, "Vzz_axis": "at right angles to c"}}}, "structure": {"origin_choice": 2, "cell": {"a": 3.883, "c": 14.868}, "sites": [["Er", "4a", 0, 0.75, 0.125], ["Si", "8e", 0, 0.25, 0.294]], "relaxed_in": "r²SCAN", "starting_structure": "a calculated one from the Alexandria database"}, "ground_state": {"method": "r²SCAN", "program": "our DFT code", "energy_above_hull_meV_per_atom": 96, "magnetic_order_without_4f_moments": "none"}, "notes_on_the_results": {"notes": ["In 10²¹ V/m², Vzz comes out as +8.99 (asymmetry 0.00) at Er. That isn't given as a value, since the 4f electrons are frozen as a round shell, which leaves out their own gradient.", "By Löwdin's projections, Si's p orbital along the axis of Vzz holds 1.12 electrons, and the two across it 0.91 each on average. These counts move charge from anions to cations, so they compare only between sites with like neighbours, and to about 0.03 electron. In our tests such counts followed large changes of a gradient, but not always those of about 10%.", "Where the asymmetry is near 1, Vzz's sign and axis say little."]}, "run_times": {"this_property": ["Our DFT code, r²SCAN single point with electric field gradients (6 atoms, 3,888 k-points): 9 s on 16 vCPUs (AMD EPYC).", "Our DFT code, r²SCAN single point with electric field gradients (6 atoms, 1,728 k-points): 13 s on 4 vCPUs (AMD EPYC).", "Our DFT code, r²SCAN single point (6 atoms, 800 k-points): 9 s on 4 vCPUs (AMD EPYC).", "Together these used 3.9 vCPU-minutes."]}}